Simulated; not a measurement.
{"formula": "LiI", "space_group": "Fm-3m", "property": "the electronic and static permittivities, Born charges and optical vibrations at Γ", "method": {"name": "the dielectric response, starting from the crystal as relaxed in revPBE", "program": "our DFT code", "run_in": "revPBE", "as_run": ["Our DFT code calculated the response to a field and the vibrations at Γ by perturbation theory in revPBE, for the relaxed crystal."], "by_quantity": ["birefringence: revPBE, of the electrons alone, at long wavelengths; in size", "refractive index: revPBE, of the electrons alone, at long wavelengths"], "in_general": "Perturbation theory gives the electronic permittivity and, except in most magnets, the Born charges. Where it can't take the ground state's functional, another stands in. Harmonic vibrations give the ions' part. Against measurements, r²SCAN's electronic permittivity was typically 5% off (HSE06's 2%), at worst 31% high or 66% low, and the top frequency 3%. Across 120 crystals, r²SCAN's static permittivity was typically 4% off below 20, and 21% above. Our DFT code gives the electrons' response and force constants. A repeat uses VASP. Our own scripts take slopes where runs give only forces or Berry phases, impose symmetry and sum rules, find the modes, and apply Gonze and Lee's formulas."}, "notes": ["Our DFT code calculated the response to a field and the vibrations at Γ by perturbation theory in revPBE, for the relaxed crystal."], "caution": "Some of these results are doubtful; see the notes after them.", "values": {"electronic_permittivity": 3.93, "static_permittivity": null, "refractive_index": 1.981, "birefringence": 0, "lowest_optical_vibration_at_Γ_in_cm⁻¹": 89, "highest_vibration_at_Γ_without_the_longitudinal_shift_in_cm⁻¹": 89, "highest_vibration_at_Γ_with_the_longitudinal_shift_in_cm⁻¹": 259}, "structure": {"cell": {"a": 6.127}, "sites": [["Li", "4a", 0, 0, 0], ["I", "4b", 0.5, 0.5, 0.5]], "relaxed_in": "revPBE", "starting_structure": "a measured one from the Crystallography Open Database"}, "notes_on_the_results": {"notes": ["Electronic permittivity ε∞, with the ions held: 3.93. Well below the gap and above the vibrations, the mean gives a refractive index of 1.981.", "Born charges in e, as means over directions: Li +1.34, I −1.34.", "The static permittivity is too unsure to count as a result. It rests on a polar vibration so soft, at 89 cm⁻¹, that a small error in the forces would change it by more than a fifth. As calculated, the static permittivity would be 33.2.", "Optical vibrations at Γ, without the longitudinal shift, in cm⁻¹: 89* (×3). Those marked * are infrared-active. With the field that a long polar wave brings, the highest frequency in any direction is 259 cm⁻¹."], "on_the_method": {"caveats": ["The static permittivity is too unsure to count as a result. It rests on a polar vibration so soft, at 89 cm⁻¹, that a small error in the forces would change it by more than a fifth."]}}, "run_times": {"this_calculation": ["Our DFT code, revPBE DFPT Γ-point phonons, permittivity and Born charges with their ground state (2 atoms, 6×6×6 k-mesh, 6×6×6 k-mesh for the field's response in a reduced basis): 20 s on 4 vCPUs (Intel Xeon)."]}}